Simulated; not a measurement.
{"formula": "Y2TiS5", "space_group": "Pnma", "property": "relaxed structure and formation energy", "method": {"name": "r²SCAN", "program": "dft", "known_error": "On compounds other than oxides and halides in our tests, it missed measured formation enthalpies by 0.06 eV per atom and volumes by 1.6% on average. Its competing phases and elements may have used any of our builds. Put on one zero, their energies agreed within 0.13 meV per atom in nine of ten, but about one magnetic run in fifty ended in another state."}, "notes": ["A learned potential took the relaxation's first steps, and DFT finished it. No distortion of lower symmetry was looked for, except any that an order of spins or orbitals brings, so the crystal may be unstable against one.", "The hull is built from a list of measured and predicted phases of these elements, in the same method. Most of those were relaxed by a learned potential and then loosely by DFT, which in a few left the potential's cell as it was.", "In our tests the cohesive energies of 22 transition metals missed by 0.4 eV per atom on average, and a compound carries its elements' errors in proportion.", "A label such as S1 counts that element's sites, in the structure's order.", "The formation energy is relative to hcp Y (ferromagnetic in r²SCAN, unlike the real metal; the moments lower that metal by about 40 meV per Y atom), ω-Ti (lower in r²SCAN than its usual form) and orthorhombic S₈.", "Our list of phases has no other structure of this formula, so none was compared.", "The gap in r²SCAN is typically 20 to 30% too narrow, by our tests."], "values": {"formation_energy_eV_per_atom": -2.024, "energy_above_hull_meV_per_atom": 43, "cohesive_energy_eV_per_atom": 5.49, "band_gap_eV": 1.16, "gap_is_direct": true, "least_direct_gap_eV": 1.16, "density_g_per_cm3": 4.14, "volume_Å3_per_atom": 19.34, "magnetic_order": "none", "dimensions_of_bonding": 3, "is_polar": false, "nearest_neighbours_Å": {"Ti–S": 2.41, "Y–S": 2.79}, "neighbours": {"Y": "8 S at 2.79 to 2.94 Å [1 more S at 3.72 Å]", "Ti": "7 S at 2.41 to 2.62 Å", "S1": "1 Ti at 2.48 Å and 4 Y (2 at 2.79 and 2 at 2.83 Å)", "S2": "1 Ti at 2.62 Å and 4 Y (2 at 2.82 and 2 at 2.94 Å)", "S3": "1 Ti at 2.62 Å and 4 Y (2 at 2.81 and 2 at 2.82 Å)", "S4": "2 Ti at 2.41 and 2.59 Å (105° apart) and 2 Y at 2.85 and 2.86 Å"}, "shortest_distances_of_other_pairs_Å": {"Y–Y": 3.78, "Ti–Ti": 3.97, "Y–Ti": 3.98}, "lowest_mixture_of_other_formulas": [{"formula": "Y2S3", "space_group": "Ia-3", "share_of_atoms": 0.625, "formation_energy_eV_per_atom": -2.408, "structure_is_by_analogy": true}, {"formula": "TiS2", "space_group": "P-3m1", "share_of_atoms": 0.375, "formation_energy_eV_per_atom": -1.498, "structure_is_from": "the Materials Project"}], "energy_above_that_mixture_meV_per_atom": 43}, "structure": {"cell": {"a": 11.322, "b": 7.63, "c": 7.165}, "sites": [["Y", "8d", 0.1779, 0.0024, 0.0298], ["Ti", "4c", 0.4938, 0.25, 0.0772], ["S", "4c", 0.2027, 0.25, 0.3208], ["S", "4c", 0.3183, 0.25, 0.8394], ["S", "4c", 0.4949, 0.25, 0.4426], ["S", "8d", 0.085, 0.0325, 0.6602]], "relaxed_in": "r²SCAN", "before_relaxation": {"source": "a guess, made by putting other elements into a known structure and scaling its cell", "space_group": "Pnma", "cell": {"a": 11.356, "b": 7.652, "c": 7.157}, "sites": [["Y", "8d", 0.1778, 0.0026, 0.0251], ["Ti", "4c", 0.494, 0.25, 0.0742], ["S", "4c", 0.2079, 0.25, 0.3125], ["S", "4c", 0.3178, 0.25, 0.8331], ["S", "4c", 0.4968, 0.25, 0.4478], ["S", "8d", 0.0919, 0.0367, 0.663]]}}, "notes_on_the_results": {"notes": ["Through its 8 S, Y shares faces with 4 Y, edges with 1 Y and 4 Ti, and corners with 6 Y and 2 Ti. Through its 7 S, Ti shares edges with 8 Y and 2 Ti, and corners with 4 Y.", "The Y₂S₃ in the mixture lies 9 meV per atom below a measured form, which is in space group P2_1/m (COD 4030479).", "No moments survive from a start with parallel spins.", "The band gap is direct, at Γ."]}, "run_times": {"relaxation_and_ground_state": ["The learned potential PET-MAD, first guess at the structure, which DFT may not use (32 atoms): 12 s on 4 vCPUs (Intel Xeon).", "r²SCAN single point (32 atoms, 18 k-points, spin-polarised): 39 s on 4 vCPUs (AMD EPYC).", "r²SCAN single point (32 atoms, 72 k-points): 15 s on 16 vCPUs (AMD EPYC).", "r²SCAN relaxation (32 atoms, 18 k-points, 5 steps): 16 s on 16 vCPUs (AMD EPYC).", "r²SCAN single point with band energies, 3 runs (32 atoms, 18 k-points): from 10 s (bands at 8 k-points) to 22 s (bands at 54 k-points) on 16 vCPUs (AMD EPYC), summing to 44 s.", "Together these used 23 vCPU-minutes."]}}